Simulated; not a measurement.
{"formula": "Cs2WCl6", "space_group": "Fm-3m", "property": "electronic permittivity and Born charges", "method": {"name": "HSE06 perturbation theory, with the ions held, on the structure from r²SCAN+U+rVV10 (U = 3 eV on W), in its magnetic order and averaged over that order's domains", "program": "dft", "known_error": "In our tests of HSE06 on 15 magnetic insulators, beside four in which it gave no value or didn't finish, the electronic permittivity was typically 6% from the measured one, and no crystal's mean error was much over 10%, except in two compounds of Eu, whose values were 20 and 51% too high, but no tested crystal had a moment on a 4d or 5d metal."}, "notes": ["The indices and the reflectance, at normal incidence, hold well below the gap and above the vibrations, and the polarisability is by Clausius and Mossotti's relation.", "Tensors have x along a and y in the plane of a and b, and a Born tensor is that of the atom at its site's listed position, with a row for each direction of the field.", "The structure's stability wasn't tested in HSE06.", "The values leave out spin–orbit coupling.", "The remaining notes are on the crystal's structure and ground state.", "The magnetic orders were compared without spin–orbit coupling, which is strong on W, and can change which is lowest.", "r²SCAN+U+rVV10 can choose the wrong magnetic order, or give one to a crystal that really has none."], "caution": "The crystal's structure or ground state is in some doubt; see the notes after the results.", "values": {"electronic_permittivity": 3.03, "refractive_index": 1.74, "principal_refractive_indices": [1.74, 1.74, 1.74], "birefringence": 0.0, "reflectance_below_the_gap": 0.073, "electronic_polarisability_Å3_per_formula_unit": 25.6, "electronic_permittivity_tensor": [[3.03, 0, 0], [0, 3.03, 0], [0, 0, 3.03]], "born_charges_e": [{"site": "Cs", "mean": 1.34}, {"site": "W", "mean": 3.57}, {"site": "Cl", "mean": -1.04, "tensor": [[-1.78, 0, 0], [0, -0.67, 0], [0, 0, -0.67]]}]}, "structure": {"cell": {"a": 10.206}, "sites": [["Cs", "8c", 0.25, 0.25, 0.25], ["W", "4a", 0, 0, 0], ["Cl", "24e", 0.2354, 0, 0]], "relaxed_in": "r²SCAN+U+rVV10 (U = 3 eV on W)", "starting_structure": "a measured one from the Crystallography Open Database"}, "ground_state": {"method": "r²SCAN+U+rVV10", "program": "dft", "energy_above_hull_meV_per_atom": 0, "magnetic_order": "antiferromagnetic"}, "notes_on_the_results": {"notes": ["The remaining notes are on the crystal's structure and ground state.", "The spins lie 7.2 Å or more apart and hardly couple, so they would be paramagnetic at all but the lowest temperatures.", "The gap in r²SCAN+U+rVV10 may be too narrow, but a U on Mo or W can also open a gap in a crystal that is really a metal."]}, "run_times": {"this_property": ["HSE06 single point (18 atoms, 15 k-points, spin-polarised): 13 min on 16 vCPUs (AMD EPYC).", "HSE06 DFPT permittivity and Born charges with their ground state (18 atoms, 15 k-points, spin-polarised): 44 min on 32 vCPUs (AMD EPYC).", "Together these used 27 vCPU-hours."]}}